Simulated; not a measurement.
{"formula": "BiMo6Se8", "space_group": "R-3", "property": "relaxed structure and formation energy", "method": {"name": "r²SCAN", "program": "dft", "known_error": "On compounds other than oxides and halides in our tests, it missed measured formation enthalpies by 0.06 eV per atom and volumes by 1.6% on average. Its competing phases and elements may have used any of our builds. Put on one zero, their energies agreed within 0.13 meV per atom in nine of ten, but about one magnetic run in fifty ended in another state."}, "notes": ["A learned potential took the relaxation's first steps, and DFT finished it. No distortion of lower symmetry was looked for, except any that an order of spins or orbitals brings, so the crystal may be unstable against one.", "The values with spin–orbit coupling rest on a further run, with no atom moved. All the others leave it out.", "The hull is built from a list of measured and predicted phases of these elements, in the same method. Most of those were relaxed by a learned potential and then loosely by DFT, which in a few left the potential's cell as it was.", "In our tests the cohesive energies of 22 transition metals missed by 0.4 eV per atom on average, and a compound carries its elements' errors in proportion.", "Without spin–orbit coupling, which lowers free atoms of Tl, Pb, Bi and Po, the cohesive energy is too high.", "The states at the Fermi level are averaged over about 0.1 eV.", "A label such as Se1 counts that element's sites, in the structure's order.", "The formation energy is relative to rhombohedral Bi, bcc Mo and trigonal Se.", "Our list of phases has no other structure of this formula, so none was compared."], "values": {"formation_energy_eV_per_atom": -0.549, "energy_above_hull_meV_per_atom": 50, "cohesive_energy_eV_per_atom": 4.3, "band_gap_eV": 0.0, "states_at_fermi_level_per_eV_per_atom": 0.47, "unenhanced_sommerfeld_coefficient_mJ_per_K2_per_mol_of_atoms": 1.11, "density_g_per_cm3": 7.42, "volume_Å3_per_atom": 21.15, "magnetic_order": "none", "formation_energy_with_spin_orbit_eV_per_atom": -0.541, "band_gap_with_spin_orbit_eV": 0.0, "states_at_fermi_level_with_spin_orbit_per_eV_per_atom": 0.51, "dimensions_of_bonding": 3, "is_polar": false, "nearest_neighbours_Å": {"Mo–Se": 2.51, "Bi–Se": 2.84}, "neighbours": {"Bi": "8 Se (2 at 2.84 and 6 at 3.20 Å, the nearest two 180° apart)", "Mo": "5 Se at 2.51 to 2.75 Å and 4 Mo (2 at 2.67 and 2 at 2.70 Å)", "Se1": "3 Mo at 2.51 Å and 1 Bi at 2.84 Å", "Se2": "4 Mo at 2.58 to 2.75 Å and 1 Bi at 3.20 Å"}, "lowest_mixture_of_other_formulas": [{"formula": "MoSe2", "space_group": "R3m", "share_of_atoms": 0.8, "formation_energy_eV_per_atom": -0.749, "structure_is_from": "the Materials Project"}, {"formula": "Mo", "share_of_atoms": 0.133}, {"formula": "Bi", "share_of_atoms": 0.067}], "energy_above_that_mixture_meV_per_atom": 50}, "structure": {"cell": {"a": 9.622, "c": 11.868}, "sites": [["Bi", "3a", 0, 0, 0], ["Mo", "18f", 0.0144, 0.167, 0.4065], ["Se", "6c", 0, 0, 0.2396], ["Se", "18f", 0.0017, 0.3732, 0.2519]], "relaxed_in": "r²SCAN", "before_relaxation": {"source": "a calculated one from the Alexandria database", "space_group": "R-3", "cell": {"a": 9.641, "c": 11.93}, "sites": [["Bi", "3a", 0, 0, 0], ["Mo", "18f", 0.0159, 0.1694, 0.4057], ["Se", "6c", 0, 0, 0.2398], ["Se", "18f", 0.0008, 0.3739, 0.2515]]}}, "notes_on_the_results": {"notes": ["Through its 8 Se, Bi shares edges with 6 Mo, and corners with 18 Mo. Through its 5 Se, Mo shares edges with 1 Bi and 5 Mo, and corners with 3 Bi and 4 Mo (Mo–Se–Mo 124 to 133°).", "No lower state came from starting with parallel spins."]}, "run_times": {"relaxation_and_ground_state": ["The learned potential PET-MAD, first guess at the structure, which DFT may not use (15 atoms): 11 s on 4 vCPUs (AMD EPYC).", "r²SCAN single point, 2 runs (15 atoms): 17 s (108 k-points, light settings) and 19 s (32 k-points, spin-polarised) on 4 vCPUs (Intel Xeon).", "r²SCAN single point, 3 runs (15 atoms): from 8 s (108 k-points, spin-polarised, light settings) to 14 s (250 k-points) on 16 vCPUs (Intel Xeon), summing to 35 s.", "r²SCAN relaxation (15 atoms, 128 k-points, 5 steps): 10 s on 16 vCPUs (AMD EPYC).", "r²SCAN single point with band energies (15 atoms, 128 k-points, bands at 136 k-points): 26 s on 16 vCPUs (Intel Xeon).", "r²SCAN single point with density of states (15 atoms, 54 k-points, 432-point k-mesh for the density of states): 12 s on 16 vCPUs (Intel Xeon).", "r²SCAN+SOC single point with density of states (15 atoms, 54 k-points, 432-point k-mesh for the density of states): 24 s on 16 vCPUs (AMD EPYC).", "Together these used 32 vCPU-minutes."]}}